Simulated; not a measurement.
{"material": "amorphous SiO₂/largely crystalline HfO₂ with an oxide layer of 50% La and 50% U", "family": "dipole layers between amorphous silica and largely crystalline hafnia", "design": {"dopant": "U", "codopant": "La", "share": 50}, "added_cations_1e14_per_cm2": {"La": 3.63, "U": 3.63}, "method": "Learned potentials made this structure. NEP89 quenched the two films, and PET-MAD relaxed them, and then, with every mass set to 25 u, melted the middle of the stack at 5000 K, held it at 3200 K for 4.5 ps, cooled it to 1400 K in 9 ps and then to 100 K, and relaxed it. r²SCAN at 500 eV (PAW, Γ point, dipole correction) then relaxed it for up to 12 steps, towards 0.12 eV/Å. Atoms tagged 0 stayed where the potentials put them, and those tagged 2 moved as one body. The undoped stacks' and crystalline oxides' values were calculated beforehand in the DFT code, with the same PAW files. A threshold shift is the vacuum step of a blank, which is the same stack with a layer of HfO₂, less this stack's.", "check_against_measurements": "This method missed its check: for six elements, differences between mean shifts were 0.32 V off, where 0.25 was allowed and predicting no change gives 0.44. That supports a large change's direction, and not its size. The other quantities are unchecked. No measured shift was compared for U.", "limits": "There is no silicon channel, gate metal or fixed charge, and the layer was put at the interface by hand. The potentials have no explicit long-range electrostatics. PET-MAD's energies favour large dipoles more than r²SCAN's do, so it probably exaggerates differences between layers. The slab's free faces can set its gap. The melt's height is fixed by an assumed volume for each oxide, which the added thickness mostly repeats.", "note": "This is one small glass. Its step scatters from glass to glass by 0.6 to 1.2 V, depending on the layer, so only the mean of many is a prediction. A state's shares are as the DFT code divides it among the atoms, and another division would give other shares.", "zero_of_the_shifts": "The blank only adds HfO₂ to HfO₂, which should shift nothing, yet its vacuum step lies 0.26 ± 0.05 V from that of the stack with no layer, for an unknown cause. So the zero of these shifts is unsure by about that much, and those from the blank were mostly more negative than the measured ones.", "threshold_shift_of_all_cells_V": {"mean": -0.339, "standard_error": 0.064, "cells": 125, "mean_from_the_stack_with_no_layer": -0.081}, "r2SCAN": {"vacuum_step_hafnia_less_silica_eV": -0.594, "slab_gap_eV": 1.643, "highest_filled_state_shares": {"Si": 0.0, "O": 0.95, "Hf": 0.05, "La": 0.0, "U": 0.0}, "lowest_empty_state_shares": {"Si": 0.0, "O": 0.11, "Hf": 0.0, "La": 0.0, "U": 0.88}, "threshold_shift_V": -0.879, "largest_force_left_eV_per_angstrom": 1.61, "dopants": {"La": {"effective_coordination_number": 5.27, "oxygen_bond_angstrom": 2.424, "share_of_its_oxygens_on_Si": 0.36, "share_of_its_oxygens_on_Hf": 0.55}, "U": {"effective_coordination_number": 3.99, "oxygen_bond_angstrom": 1.989, "share_of_its_oxygens_on_Si": 0.24, "share_of_its_oxygens_on_Hf": 0.29}}, "Si_O_Si_bridges": 42, "oxygens_on_one_Si": 12, "O_O_bonds": 0}, "structure_from_the_learned_potentials": {"cell_angstrom": [10.5, 10.5, 30.0], "elements": "Si Si O O O O O Si O O Si O O O Si O O O Si O O Si Si O O O O Si O O O O Si O Si O Si O Si O O O O O Si O Si Si Si O O Si Si O O O O O O Si O O O O O Si O Si Si O Si O O O O Hf O Hf Hf Hf O O O O O O Hf Hf Hf O O O Hf Hf Hf O O O O O Hf O O O O Hf Hf O O Hf O Hf O O O Hf Hf O O O Hf Hf O O Hf O Hf Hf O Hf O Hf O O O O O O O O O O O O O O La O O La O O O O O O O O O La O La O U U U U O O O", "tags": "00011101010000001100100100011011000111101101111110000000010110110001011022212212211211211212211211212222111122221212121212111122212211111111222211111111111111111111111111", "positions_angstrom": [[7.484, 8.54, 6.171], [7.099, 0.85, 6.16], [1.597, 6.34, 5.829], [3.089, 2.394, 17.559], [4.051, 9.233, 14.516], [7.229, 8.38, 10.206], [4.735, 9.194, 8.838], [7.088, 8.566, 11.832], [6.748, 2.186, 5.293], [1.459, 3.138, 10.071], [2.865, 2.581, 6.296], [6.34, 3.605, 7.404], [8.898, 7.745, 6.218], [1.711, 3.65, 5.86], [1.023, 4.974, 6.47], [5.766, 0.5, 7.06], [6.222, 4.271, 14.734], [4.787, 10.227, 19.745], [5.43, 6.338, 5.935], [4.28, 2.982, 5.656], [9.193, 5.118, 12.653], [6.027, 9.98, 8.31], [9.657, 0.68, 7.99], [9.56, 2.77, 11.32], [5.428, 6.012, 7.55], [2.886, 7.628, 7.786], [1.308, 4.886, 8.073], [4.818, 5.064, 10.62], [1.445, 6.317, 10.398], [9.919, 5.189, 6.279], [6.799, 0.288, 9.493], [6.22, 4.958, 9.774], [6.574, 5.019, 8.187], [10.076, 2.051, 8.784], [5.82, 3.424, 5.863], [9.885, 4.651, 9.599], [3.371, 1.195, 16.421], [5.1, 6.605, 13.979], [2.665, 7.193, 11.009], [6.456, 7.503, 5.505], [3.561, 4.618, 14.26], [6.806, 6.821, 16.235], [7.07, 8.876, 7.719], [5.117, 4.582, 12.154], [9.188, 6.677, 12.281], [9.43, 6.883, 10.687], [9.428, 3.475, 12.835], [5.091, 4.966, 13.796], [8.005, 9.854, 10.096], [3.097, 2.569, 7.896], [2.08, 8.963, 5.7], [1.762, 10.338, 6.53], [2.645, 7.499, 6.181], [8.332, 1.097, 7.18], [2.472, 10.2, 7.974], [7.482, 9.965, 5.36], [10.321, 6.966, 8.229], [2.655, 8.668, 10.225], [4.007, 6.961, 5.492], [10.458, 6.177, 9.678], [4.893, 1.3, 15.901], [2.395, 1.121, 5.775], [9.325, 10.088, 9.18], [3.706, 4.24, 9.743], [0.201, 0.15, 6.86], [9.241, 6.435, 7.108], [7.943, 5.784, 7.8], [10.311, 3.132, 9.966], [3.154, 8.936, 8.708], [10.061, 0.277, 14.134], [2.415, 3.744, 8.905], [5.884, 4.93, 5.207], [5.636, 4.157, 22.776], [5.639, 7.657, 22.77], [8.164, 0.664, 22.971], [0.164, 5.443, 17.925], [8.161, 7.662, 22.968], [4.38, 0.657, 24.354], [6.38, 0.488, 20.545], [9.63, 4.16, 24.366], [2.91, 7.654, 22.961], [5.734, 9.111, 16.924], [7.116, 9.288, 21.19], [0.389, 0.67, 22.772], [9.656, 8.944, 20.559], [1.821, 5.386, 16.785], [4.381, 4.155, 24.359], [8.108, 2.725, 19.063], [0.88, 7.634, 20.526], [5.67, 2.409, 24.733], [0.7, 0.281, 18.919], [0.385, 4.157, 22.783], [9.63, 7.66, 24.354], [8.53, 7.673, 17.211], [0.381, 3.958, 20.661], [3.23, 2.403, 24.788], [1.194, 5.942, 14.104], [6.766, 2.524, 20.959], [0.421, 9.412, 24.717], [4.439, 1.001, 12.592], [1.798, 9.408, 23.249], [0.388, 7.656, 22.772], [2.914, 0.66, 22.963], [3.231, 9.405, 24.775], [4.224, 3.145, 19.811], [10.37, 0.34, 20.713], [8.149, 7.493, 20.613], [9.51, 2.21, 20.645], [8.48, 5.915, 24.787], [9.633, 0.661, 24.357], [5.64, 0.667, 22.774], [1.794, 2.407, 23.262], [4.437, 5.743, 19.566], [5.669, 9.408, 24.721], [2.191, 8.161, 18.962], [7.046, 5.91, 23.259], [6.82, 4.713, 16.732], [8.161, 4.16, 22.979], [8.811, 5.626, 17.133], [3.231, 5.91, 24.785], [1.132, 9.238, 17.529], [7.048, 9.412, 23.258], [5.607, 8.895, 12.364], [10.444, 7.465, 18.128], [3.45, 4.29, 18.283], [6.975, 5.936, 21.182], [4.378, 7.655, 24.349], [1.793, 5.904, 23.261], [8.482, 9.411, 24.785], [5.643, 4.434, 20.543], [0.42, 5.912, 24.733], [7.046, 2.411, 23.264], [10.187, 7.797, 12.902], [9.756, 6.243, 20.27], [1.568, 9.559, 21.174], [4.902, 4.765, 17.064], [1.603, 5.908, 21.226], [1.6, 4.532, 19.157], [7.668, 2.862, 16.97], [9.19, 7.415, 15.214], [8.482, 2.41, 24.793], [5.669, 5.909, 24.726], [0.422, 2.407, 24.736], [2.91, 4.156, 22.976], [0.37, 3.289, 13.5], [2.715, 7.699, 12.545], [7.004, 1.593, 15.029], [7.657, 0.774, 19.104], [3.839, 7.248, 16.306], [2.939, 1.085, 19.601], [7.678, 7.289, 12.621], [2.306, 1.351, 15.236], [8.239, 2.747, 13.602], [1.974, 0.094, 12.518], [4.118, 6.534, 10.678], [1.333, 8.396, 15.657], [9.612, 9.442, 16.774], [8.099, 9.922, 11.752], [6.852, 4.314, 18.937], [4.614, 8.017, 18.713], [7.352, 7.737, 18.842], [2.388, 2.551, 13.42], [9.78, 3.856, 18.86], [9.76, 9.07, 14.561], [3.65, 9.78, 12.487], [5.719, 8.277, 15.183], [2.534, 6.582, 15.057], [7.375, 9.51, 14.725], [1.562, 2.378, 21.101], [2.917, 10.343, 17.329]]}, "structure_after_r2SCAN": {"cell_angstrom": [10.5, 10.5, 30.0], "elements": "Si Si O O O O O Si O O Si O O O Si O O O Si O O Si Si O O O O Si O O O O Si O Si O Si O Si O O O O O Si O Si Si Si O O Si Si O O O O O O Si O O O O O Si O Si Si O Si O O O O Hf O Hf Hf Hf O O O O O O Hf Hf Hf O O O Hf Hf Hf O O O O O Hf O O O O Hf Hf O O Hf O Hf O O O Hf Hf O O O Hf Hf O O Hf O Hf Hf O Hf O Hf O O O O O O O O O O O O O O La O O La O O O O O O O O O La O La O U U U U O O O", "tags": "00011101010000001100100100011011000111101101111110000000010110110001011022212212211211211212211211212222111122221212121212111122212211111111222211111111111111111111111111", "positions_angstrom": [[7.484, 8.54, 6.171], [7.099, 0.85, 6.16], [1.597, 6.34, 5.829], [2.529, 1.934, 17.042], [4.134, 8.984, 14.47], [7.161, 8.355, 10.104], [4.735, 9.194, 8.838], [6.888, 8.537, 11.707], [6.748, 2.186, 5.293], [1.548, 3.139, 10.052], [2.865, 2.581, 6.296], [6.34, 3.605, 7.404], [8.898, 7.745, 6.218], [1.711, 3.65, 5.86], [1.023, 4.974, 6.47], [5.766, 0.5, 7.06], [6.034, 3.845, 14.479], [4.446, 9.682, 19.29], [5.43, 6.338, 5.935], [4.28, 2.982, 5.656], [8.737, 4.89, 12.556], [6.027, 9.98, 8.31], [9.657, 0.68, 7.99], [9.902, 2.715, 11.442], [5.428, 6.012, 7.55], [2.886, 7.628, 7.786], [1.308, 4.886, 8.073], [4.778, 5.088, 10.534], [1.371, 6.345, 10.443], [9.919, 5.189, 6.279], [6.817, 0.29, 9.477], [6.224, 5.036, 9.765], [6.574, 5.019, 8.187], [10.076, 2.051, 8.784], [5.82, 3.424, 5.863], [9.918, 4.593, 9.627], [3.102, 0.723, 16.076], [4.877, 6.199, 13.773], [2.592, 7.257, 11.044], [6.456, 7.503, 5.505], [3.396, 4.139, 13.939], [6.308, 6.272, 16.152], [7.07, 8.876, 7.719], [5.058, 4.307, 11.93], [8.863, 6.441, 12.166], [9.264, 6.755, 10.638], [9.097, 3.29, 12.822], [4.919, 4.546, 13.55], [7.989, 9.803, 10.063], [3.097, 2.569, 7.896], [2.08, 8.963, 5.7], [1.762, 10.338, 6.53], [2.645, 7.499, 6.181], [8.332, 1.097, 7.18], [2.472, 10.2, 7.974], [7.482, 9.965, 5.36], [10.321, 6.966, 8.229], [2.613, 8.66, 10.196], [4.007, 6.961, 5.492], [10.425, 6.158, 9.685], [4.681, 0.822, 15.991], [2.395, 1.121, 5.775], [9.324, 10.077, 9.174], [3.725, 4.393, 9.521], [0.201, 0.15, 6.86], [9.241, 6.435, 7.108], [7.943, 5.784, 7.8], [10.406, 3.097, 9.975], [3.154, 8.936, 8.708], [10.237, -0.15, 14.132], [2.426, 3.773, 8.843], [5.884, 4.93, 5.207], [5.209, 3.625, 22.39], [5.211, 7.126, 22.383], [7.736, 0.132, 22.584], [-0.105, 4.794, 17.29], [7.733, 7.13, 22.581], [3.952, 0.125, 23.967], [6.003, -0.042, 20.157], [9.202, 3.628, 23.979], [2.482, 7.122, 22.574], [5.983, 8.62, 16.478], [6.718, 8.77, 20.819], [-0.038, 0.138, 22.386], [9.258, 8.406, 20.088], [1.568, 4.852, 16.178], [3.954, 3.623, 23.973], [7.807, 2.189, 18.695], [0.48, 7.072, 20.14], [5.242, 1.877, 24.347], [0.356, -0.26, 18.551], [-0.042, 3.626, 22.396], [9.202, 7.129, 23.968], [8.212, 7.106, 17.037], [0.036, 3.527, 20.24], [2.803, 1.871, 24.402], [1.27, 5.48, 13.413], [6.355, 1.987, 20.579], [-0.006, 8.88, 24.33], [4.697, 0.969, 12.886], [1.37, 8.876, 22.863], [-0.04, 7.124, 22.385], [2.486, 0.129, 22.577], [2.803, 8.873, 24.388], [3.862, 2.591, 19.324], [9.946, -0.194, 20.311], [7.77, 6.949, 20.368], [9.181, 1.745, 20.262], [8.052, 5.384, 24.401], [9.206, 0.13, 23.971], [5.213, 0.136, 22.388], [1.366, 1.876, 22.876], [4.08, 5.206, 19.174], [5.242, 8.877, 24.335], [1.921, 7.647, 18.644], [6.618, 5.378, 22.872], [6.496, 4.198, 16.501], [7.734, 3.629, 22.593], [8.475, 5.148, 16.667], [2.804, 5.378, 24.399], [0.894, 8.682, 17.266], [6.621, 8.88, 22.871], [5.423, 8.837, 12.246], [10.191, 6.76, 17.832], [3.087, 3.754, 17.848], [6.521, 5.401, 20.807], [3.951, 7.123, 23.962], [1.366, 5.373, 22.875], [8.055, 8.879, 24.399], [5.256, 3.875, 20.177], [-0.008, 5.38, 24.347], [6.618, 1.88, 22.878], [9.917, 7.386, 12.96], [9.31, 5.7, 20.118], [1.13, 9.026, 20.79], [4.548, 4.239, 16.682], [1.22, 5.351, 20.828], [1.237, 4.152, 18.672], [7.377, 2.356, 16.641], [8.284, 7.227, 14.987], [8.054, 1.878, 24.406], [5.242, 5.377, 24.339], [-0.006, 1.875, 24.35], [2.482, 3.625, 22.59], [-0.199, 3.206, 13.841], [2.497, 7.792, 12.581], [6.512, 1.288, 14.59], [7.451, 0.205, 18.851], [3.472, 6.92, 15.992], [2.563, 0.569, 19.236], [7.398, 7.183, 12.467], [2.4, 0.738, 14.597], [7.908, 2.351, 13.122], [2.224, 0.547, 11.889], [4.033, 6.506, 10.846], [0.949, 7.864, 15.319], [9.355, 8.858, 16.589], [8.033, 9.799, 11.719], [6.54, 3.786, 18.608], [4.394, 7.385, 18.348], [6.972, 7.162, 18.578], [1.722, 2.523, 13.241], [9.455, 3.357, 18.417], [9.447, 8.759, 14.427], [3.477, 9.969, 12.87], [5.891, 7.788, 14.795], [2.349, 6.217, 14.657], [7.245, 9.401, 14.308], [1.219, 1.916, 20.689], [2.514, 9.875, 16.894]]}, "run_times": ["melt and quench of 2 cells with the learned potential PET-MAD, 64 runs (170 atoms): 2,102 to 7,234 s each on 4 vCPUs (AMD EPYC, Intel Xeon).", "r²SCAN relaxation, 128 runs (170 atoms): 391 to 4,549 s each on 16 vCPUs (AMD EPYC, Intel Xeon).", "HSE06 single point, 4 runs (170 atoms): 601 to 2,364 s each on 16 vCPUs (AMD EPYC, Intel Xeon)."]}